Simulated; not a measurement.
{"formula": "Ti2TeSe6", "space_group": "C2/m", "property": "band gap", "method": {"name": "HSE06, without phonons or spin–orbit coupling, but for the values that name the coupling", "program": "dft"}, "notes": ["The change that spin–orbit coupling makes to the gap is from HSE06 made self-consistent with it.", "Coordinates of k are in the reciprocal axes of the conventional cell."], "structure": {"cell": {"a": 16.491, "b": 3.671, "c": 7.564, "beta": 104.19}, "sites": [["Ti", "4i", 0.3268, 0, 0.6551], ["Te", "2a", 0, 0, 0], ["Se", "4i", 0.1716, 0, 0.1033], ["Se", "4i", 0.1694, 0, 0.5819], ["Se", "4i", 0.4891, 0, 0.7245]], "relaxed_in": "r²SCAN+rVV10", "starting_structure": "a calculated one from the Alexandria database"}, "values": {"band_gap_eV": 0.41, "gap_type": "indirect", "valence_top_at": "zone-boundary point k = (0, 0, 0.5)", "conduction_bottom_at": "Γ", "least_direct_gap_eV": 0.65, "least_direct_gap_at": "zone-boundary point k = (0, 0, 0.5)", "band_gap_with_spin_orbit_eV": 0.37, "least_direct_gap_with_spin_orbit_eV": 0.61}, "ground_state": {"method": "r²SCAN+rVV10", "program": "dft", "energy_above_hull_meV_per_atom": 30, "band_gap_eV": 0.08, "band_gap_with_spin_orbit_eV": 0.0, "magnetic_order": "none"}, "notes_on_the_results": {"on_the_method": {"known_error": "In our tests on 27 semiconductors to which it gave under 1 eV, HSE06 missed the measured gap by 0.2 eV on average."}}, "run_times": {"this_property": ["HSE06 single point with band energies, 7 runs (9 atoms): from 30 s (36 k-points, bands at 5 k-points) to 46 s (80 k-points, bands at 5 k-points) on 16 vCPUs, summing to 4.8 min.", "HSE06 single point, 3 runs (9 atoms): from 34 s (36 k-points) to 2.1 min (80 k-points) on 16 vCPUs (AMD EPYC), summing to 4.6 min.", "HSE06+SOC single point with band energies, 3 runs (9 atoms, 80 k-points): from 3.5 min to 3.8 min (both of those: bands at 2 k-points) on 32 vCPUs (AMD EPYC), summing to 11 min.", "Together these used 8.3 vCPU-hours."]}}